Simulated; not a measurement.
{"formula": "Ba3PbBr8", "space_group": "I4/mmm", "property": "electric field gradients and quadrupole couplings", "method": {"name": "r²SCAN+rVV10", "program": "dft", "known_error": "In our tests on 74 crystals, 83 quadrupole couplings of various elements lay typically 10% from the measured ones, and within 25% four times in five, though small ones can be far off."}, "notes": ["The gradients are for atoms at rest. Vzz is the tensor's principal value of largest size. A coupling is the size of eQVzz/h, for the isotope's tabulated quadrupole moment Q (Stone, IAEA, INDC(NDS)-0833, 2021). A site's number counts its element's sites in the structure's order.", "Spin–orbit coupling is left out, which can move the gradients at and beside Pb. In our tests it moved some heavy elements' by next to nothing, and Bi's in Bi₂Se₃ by over half.", "We haven't compared a gradient at Pb with measurement, so the known error doesn't cover it.", "The remaining notes are on the crystal's structure and ground state.", "Without spin–orbit coupling, the gap in r²SCAN+rVV10 of a halide of Tl or Pb is typically about 10% too narrow.", "With spin–orbit coupling a gap in r²SCAN+rVV10 is usually too narrow, so it needn't be nearer the real one than the gap without."], "values": {"sites": {"Ba1": {"Vzz_1e21_V_per_m2": 1.68, "asymmetry": 0.0, "isotope": "137Ba", "quadrupole_coupling_size_MHz": 9.56, "highest_NQR_line_MHz": 4.78}, "Ba2": {"Vzz_1e21_V_per_m2": -0.79, "asymmetry": 0.0, "isotope": "137Ba", "quadrupole_coupling_size_MHz": 4.51, "highest_NQR_line_MHz": 2.25}, "Pb": {"Vzz_1e21_V_per_m2": 0.05, "asymmetry": 0.0}, "Br": {"Vzz_1e21_V_per_m2": 6.26, "asymmetry": 0.06, "Vzz_axis": "towards a neighbouring Pb", "isotope": "79Br", "quadrupole_coupling_size_MHz": 46.8, "highest_NQR_line_MHz": 23.4}}}, "structure": {"cell": {"a": 7.578, "c": 15.139}, "sites": [["Ba", "2a", 0, 0, 0], ["Ba", "4d", 0, 0.5, 0.25], ["Pb", "2b", 0, 0, 0.5], ["Br", "16m", 0.2442, 0.2442, 0.3776]], "relaxed_in": "r²SCAN+rVV10", "starting_structure": "a calculated one, made by putting other elements into a structure from the Materials Project or the Crystallography Open Database and relaxing it with the learned potential PET-OMat"}, "ground_state": {"method": "r²SCAN+rVV10", "program": "dft", "energy_above_hull_meV_per_atom": 35, "magnetic_order": "none"}, "notes_on_the_results": {"notes": ["Among the atoms of Br, Vzz lies along 4 different directions.", "By Löwdin's projections, Br's p orbital along the axis of Vzz holds 1.78 electrons, and the two across it 1.83 each on average. These counts move charge from anions to cations, so they compare only between sites with like neighbours, and to about 0.03 electron. In our tests an imbalance of under 0.2 electron followed the gradient poorly."]}, "run_times": {"this_property": ["r²SCAN+rVV10 single point with electric field gradients (12 atoms, 5×5×5 k-mesh): 42 s on 4 vCPUs (Intel Xeon).", "r²SCAN+rVV10 single point (12 atoms, 5×5×5 k-mesh): 55 s on 4 vCPUs (Intel Xeon).", "Together these used 6.5 vCPU-minutes."]}}